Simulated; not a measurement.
{"formula": "KYTe2", "space_group": "R-3m", "property": "Seebeck coefficient against doping and temperature", "of": {"carriers": "electrons"}, "method": {"name": "Boltzmann equation at a constant relaxation time, on HSE06's bands with spin–orbit coupling, as our own script fitted them to its levels and r²SCAN's", "program": "The DFT code and BoltzTraP2 26.3.1", "known_error": "In our only tests with gaps over 1 eV in r²SCAN, on three oxides and TiCoSb, whose gaps reach 2.2 eV, it fell short of all 14 measured coefficients, typically by a third. Our checks add no k-points between the lines that a note describes, so a value can occasionally be off by several times what they show, above all where many bands cross near an edge, as in a supercell."}, "notes": ["Each mass is that of one parabolic band with as many electrons and the same conductivity or Seebeck coefficient.", "The values without an axis are for grains of all orientations side by side.", "While one sign of carrier conducts, the coefficient depends on how the relaxation time changes with energy, and not on its length. The second set of values has scattering in proportion to the density of states, which in doped crystals missed measurements by more, nearly always falling short, and sometimes had the wrong sign.", "The highest power factor is sought among the dopings of 10¹⁷ to 10²¹ per cm³ that give the coefficient the carriers' own sign, and leave the Fermi level within 0.5 eV of the gap.", "Doping only moves the Fermi level in the static crystal's bands, which is crude at 10²¹ per cm³. Phonon drag and polarons are left out, and whether the crystal can be so doped or so heated isn't calculated.", "The remaining notes are on the crystal's structure and ground state.", "The gap in r²SCAN+rVV10 is typically 20 to 30% too narrow, by our tests.", "With spin–orbit coupling a gap in r²SCAN+rVV10 is usually too narrow, so it needn't be nearer the real one than the gap without."], "structure": {"cell": {"a": 4.464, "c": 24.301}, "sites": [["K", "3a", 0, 0, 0], ["Y", "3b", 0, 0, 0.5], ["Te", "6c", 0, 0, 0.2373]], "relaxed_in": "r²SCAN+rVV10", "starting_structure": "a calculated one from the Materials Project"}, "values": {"net_doping_per_cm3": [1e+18, 1e+19, 1e+20, 1e+21], "seebeck_coefficient_microvolt_per_K": {"300 K": [-530, -333, -151, -42], "600 K": [-621, -424, -232, -82], "900 K": [-677, -478, -284, -116]}, "seebeck_coefficient_with_scattering_by_density_of_states_microvolt_per_K": {"300 K": [-483, -288, -112, -17], "600 K": [-570, -372, -182, -42], "900 K": [-621, -423, -229, -70]}, "seebeck_coefficient_by_axis_microvolt_per_K": {"a": {"300 K": [-531, -334, -153, -45], "600 K": [-624, -427, -235, -88], "900 K": [-682, -484, -289, -122]}, "c": {"300 K": [-526, -329, -147, -31], "600 K": [-610, -412, -219, -57], "900 K": [-655, -457, -261, -81]}}, "conductivity_over_relaxation_time_1e18_per_ohm_m_s": {"300 K": [0.059, 0.59, 5.8, 49], "600 K": [0.056, 0.55, 5.5, 48], "900 K": [0.052, 0.52, 5.2, 46]}, "conductivity_over_relaxation_time_by_axis_1e18_per_ohm_m_s": {"a": {"300 K": [0.069, 0.69, 6.8, 61], "600 K": [0.066, 0.66, 6.5, 60], "900 K": [0.063, 0.63, 6.3, 58]}, "c": {"300 K": [0.039, 0.39, 3.7, 27], "600 K": [0.035, 0.35, 3.4, 25], "900 K": [0.03, 0.3, 2.9, 22]}}, "undoped_seebeck_coefficient_microvolt_per_K": {"900 K": -41}, "undoped_seebeck_coefficient_with_scattering_by_density_of_states_microvolt_per_K": {"900 K": 572}, "undoped_seebeck_coefficient_by_axis_microvolt_per_K": {"a": {"900 K": 47}, "c": {"900 K": -678}}, "undoped_conductivity_over_relaxation_time_1e18_per_ohm_m_s": {"900 K": 0.00027}, "undoped_conductivity_over_relaxation_time_by_axis_1e18_per_ohm_m_s": {"a": {"900 K": 0.00036}, "c": {"900 K": 0.0001}}, "undoped_carriers_of_each_sign_per_cm3": {"900 K": 2600000000000000.0}, "fermi_level_above_the_conduction_band_bottom_eV": {"300 K": [-0.09, -0.03, 0.05, 0.25], "600 K": [-0.25, -0.12, 0.01, 0.24], "900 K": [-0.42, -0.24, -0.05, 0.22]}, "conductivity_mass_in_electron_masses": {"300 K": [0.48, 0.48, 0.49, 0.57], "600 K": [0.51, 0.51, 0.52, 0.59], "900 K": [0.54, 0.54, 0.55, 0.61]}, "seebeck_mass_in_electron_masses": {"300 K": [1.3, 1.3, 1.3, 1.4], "600 K": [1.3, 1.3, 1.4, 1.4], "900 K": [1.4, 1.4, 1.4, 1.4]}, "highest_power_factor_over_relaxation_time_1e10_W_per_m_K2_s": {"300 K": 13, "600 K": 36, "900 K": 64}, "doping_at_that_power_factor_per_cm3": {"300 K": 1e+20, "600 K": 4e+20, "900 K": 7e+20}, "seebeck_coefficient_at_that_power_factor_microvolt_per_K": {"300 K": -136, "600 K": -134, "900 K": -140}, "gap_of_these_bands_eV": 1.66}, "ground_state": {"method": "r²SCAN+rVV10", "program": "dft", "energy_above_hull_meV_per_atom": 0, "magnetic_order": "none"}, "notes_on_the_results": {"notes": ["The bands are r²SCAN's, corrected by a fit to HSE06's own levels at 56 k-points. Near the edges the fit misses a point that is left out of it by about 1 meV, on average.", "The bands have a gap of 1.66 eV, against a gap of 1.34 eV in r²SCAN with spin–orbit coupling.", "Within 0.3 eV of their bottom, the conduction bands have minima at the zone-boundary point k = (0, 0.5, 1) (3 valleys). Here k is in the reciprocal axes of the conventional cell. Valleys with a barrier of under 15 meV between them count as one. Where two bands cross, the interpolation can make the crossing look like a valley.", "The sums count the calculated bands' states within 1.2 eV of the band edges, with BoltzTraP2's limit on the Fermi function's argument (fd._FD_XMAX) set to 60. For the second set, our script finds the mean squared velocity at each energy in bins of 0.005 meV, on up to eight randomly shifted k-meshes.", "BoltzTraP2 interpolated the bands from 1,317 k-points that symmetry leaves distinct, and misses further points near the edges by about 1 meV. The crystal's lattice planes lie up to 8.1 Å apart, so each k-point near a band edge was put on a line of 16 across the zone, at right angles to those planes. As a check, the sums were repeated with lines of half as many, and with a Fourier series that is smoother from one line to the next, each time with other random shifts. That changes the given tables of Seebeck coefficients and conductivities by 1% or less, with a coefficient's size taken as at least 86 μV/K and at most 500.", "The undoped values hang on the gap, and the coefficient above all on the assumption that electrons and holes have the same relaxation time. At 900 K the two sets disagree even in its sign, so the bands alone don't settle it. At 900 K they hold only for a perfect crystal, since a real one's defects can outnumber so few carriers. At 300 and 600 K so few carriers cross the gap that they aren't given."]}, "run_times": {"this_property": ["r²SCAN single point, 2 runs (4 atoms): 4 s (64 k-points) and 6 s (338 k-points) on 4 vCPUs (AMD EPYC).", "r²SCAN single point with band energies, 2 runs (4 atoms, 64 k-points): 4 s (bands at 8 k-points) and 5 s (bands at 51 k-points) on 4 vCPUs (AMD EPYC).", "r²SCAN+SOC single point with band energies, 4 runs (4 atoms, 64 k-points): from 5 s (bands at 4 k-points) to 22 s (bands at 42 k-points) on 4 vCPUs (Intel Xeon), summing to 48 s.", "r²SCAN+SOC single point with band energies, 2 runs (4 atoms, 64 k-points): 8 s (bands at 152 k-points) and 9 s (bands at 156 k-points) on 16 vCPUs (AMD EPYC).", "Gaussian-process model of a hybrid's correction to the bands, 3 runs: 2 s each on 4 vCPUs (AMD EPYC), summing to 6 s.", "HSE06+SOC single point with band energies, 2 runs (4 atoms, 49 k-points, light settings): 41 s (bands at 28 k-points) and 58 s (bands at 20 k-points) on 16 vCPUs.", "r²SCAN+SOC single point with band energies, 5 runs (4 atoms, 64 k-points): from 25 s (bands at 201 k-points) to 33 s (bands at 200 k-points) on 16 vCPUs (Intel Xeon), summing to 2.3 min.", "BoltzTraP2, band interpolation and Boltzmann transport, 3 runs (4 atoms, 6 bands): from 12 s (669 irreducible k-points) to 16 s (1,317 irreducible k-points) on 4 vCPUs (AMD EPYC), summing to 40 s.", "BoltzTraP2, band interpolation and search for valleys (4 atoms, 6 bands, 321 irreducible k-points): 4 s on 4 vCPUs (AMD EPYC).", "Together these used 76 vCPU-minutes."]}}